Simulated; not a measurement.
{"formula": "Ca6FeN5", "space_group": "P6_3/mcm", "property": "magnetic ground state among collinear orders", "method": {"name": "r²SCAN", "program": "dft", "known_error": "On insulators without a U in our tests, it told rightly whether a magnet has a net moment or is an antiferromagnet in 124 of 135, missed measured ordered moments by 0.4 μB on average, and gave an order to 9 of 22 that really have none. Its competing phases and elements may have used one too. Put on one zero, their energies agreed within 0.13 meV per atom in nine of ten, but about one magnetic run in fifty ended in another state."}, "notes": ["The moments are spins alone, and a site's is that within a sphere whose radius is about 0.4 of its atom's shortest bond.", "A label such as N2 counts that element's sites, in the structure's order."], "caution": "Some of these results are doubtful; see the notes after them.", "structure": {"cell": {"a": 6.211, "c": 12.182}, "sites": [["Ca", "12k", 0.3994, 0, 0.1207], ["Fe", "2a", 0, 0, 0.25], ["N", "4d", "1/3", "2/3", 0], ["N", "6g", 0.7122, 0, 0.25]], "relaxed_in": "r²SCAN", "starting_structure": "a calculated one from the Materials Project"}, "values": {"magnetic_order": "antiferromagnetic", "kind_of_order_is_decided_in_this_method": true, "net_moment_μB_per_formula_unit": 0.0, "site_moments_μB": {"Fe": [2.16, -2.16], "N2": [0.09, -0.09]}, "list_of_orders_from_another_structure_or_filling": [{"order": "spins opposed in half of the Fe–Fe pairs at 6.09 Å and none at 6.21 Å", "energy_meV_per_magnetic_atom": -0.2}, {"order": "the ground state's order (spins opposed in all of the Fe–Fe pairs at 6.09 Å and none at 6.21 Å)", "energy_meV_per_magnetic_atom": 0.0}, {"order": "parallel spins", "energy_meV_per_magnetic_atom": 0}, {"order": "spins opposed in half of the Fe–Fe pairs at 6.09 Å and 1/3 at 6.21 Å", "energy_meV_per_magnetic_atom": 5.2}]}, "ground_state": {"method": "r²SCAN", "program": "dft", "energy_above_hull_meV_per_atom": 0}, "notes_on_the_results": {"notes": ["By their coarse meshes of k-points, the list's energies can be several meV off.", "The runs in the list of orders had another structure, spin state or filling of the orbitals than the ground state, so their energies don't measure the coupling of its spins.", "Spins are opposed in all of the Fe–Fe pairs at 6.09 Å and in none at 6.21 Å. The spins form alternating (001) layers, 6.1 Å apart.", "This is the lowest state found from 15 collinear starts. The list's distances and energies, per Fe, are from rougher runs with fewer k-points, on the structure to which parallel spins first relaxed. With the two compared states relaxed and with the full k-points, this state lies 2.6 meV per Fe below parallel spins. The order that is lowest in the list has no final run to set against this one, so the pattern of the opposed spins is in doubt. The list leaves out further states, from +22 up. In the list, the states at −0.2, 0.0 and 0 are metals.", "Parallel spins gain 59 meV per Fe on leaving the crystal's symmetry, under which the electrons share a degenerate level's orbitals equally. That comes from filling some of those orbitals rather than others, together with the distortion, and mostly from the filling if the atoms hardly move. The comparison of the orders allows for it.", "A distortion to a lower symmetry shifts atoms by up to 0.10 Å, which is averaged out in the structure that is given.", "Without a U, the gap in r²SCAN of a compound with moments on an open d shell can be several times too narrow."]}}